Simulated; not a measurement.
{"formula": "Ca2Rh2Sn3", "space_group": "C2/m", "property": "Mössbauer parameters", "of": {"nucleus": "119Sn"}, "method": {"name": "r²SCAN", "program": "dft", "known_error": "In our tests its isomer shifts missed 27 measured ones by 0.12 mm/s on average, and its splittings were typically a quarter off, and too large for tin(II)."}, "notes": ["The parameters are for atoms at rest. Velocities are for the γ ray of 23.87 keV. The splitting has the sign of eQVzz, for the excited level's tabulated quadrupole moment Q of −132 mb (Stone, IAEA, INDC(NDS)-0833, 2021). A site's number counts its element's sites in the structure's order.", "The isomer shift is against CaSnO₃ or SnO₂, from the density at the nucleus by a straight line that is fitted to the measured shifts of 27 sites. How well it ranks similar crystals hasn't been tested.", "Spin–orbit coupling is left out, which can move the gradients at and beside Sn. In our tests it moved some heavy elements' by next to nothing, and Bi's in Bi₂Se₃ by over half.", "Where the asymmetry is near 1, the signs and Vzz's axis say little."], "values": {"sites": {"Sn1": {"isomer_shift_mm_per_s": 1.69, "quadrupole_splitting_mm_per_s": 2.07, "Vzz_1e21_V_per_m2": -22.5, "asymmetry": 0.83, "Vzz_axis": "along b"}, "Sn2": {"isomer_shift_mm_per_s": 1.88, "quadrupole_splitting_mm_per_s": -1.23, "Vzz_1e21_V_per_m2": 14.5, "asymmetry": 0.38, "Vzz_axis": "at 62° to its shortest bond (to Rh)"}}, "mean_isomer_shift_mm_per_s": 1.82}, "structure": {"cell": {"a": 10.709, "b": 4.316, "c": 7.527, "beta": 115.56}, "sites": [["Ca", "4i", 0.3516, 0, 0.2146], ["Rh", "4i", 0.3745, 0, 0.7874], ["Sn", "2a", 0, 0, 0], ["Sn", "4i", 0.134, 0, 0.4533]], "relaxed_in": "r²SCAN", "starting_structure": "a calculated one from the Alexandria database"}, "ground_state": {"method": "r²SCAN", "program": "dft", "energy_above_hull_meV_per_atom": 44, "magnetic_order": "none"}, "notes_on_the_results": {"notes": ["By Löwdin's projections, Sn1's valence shell holds 1.35 s and 2.93 p electrons, of which the p orbital along the axis of Vzz holds 1.09 electrons, and the two across it 0.92 each on average; Sn2's valence shell holds 1.40 s and 2.80 p electrons, of which the p orbital along the axis of Vzz holds 0.84 electrons, and the two across it 0.98 each on average. These counts move charge from anions to cations, so they compare only between sites with like neighbours, and to about 0.03 electron. In our tests an imbalance of under 0.2 electron followed the gradient poorly. In a few test crystals an s electron was worth about +3.6 mm/s of shift, and a p electron −0.4."]}, "run_times": {"this_property": ["r²SCAN single point with electric field gradients, 2 runs (7 atoms): 18 s (1,344 k-points) and 28 s (2,673 k-points) on 16 vCPUs (AMD EPYC).", "r²SCAN single point (7 atoms, 525 k-points): 22 s on 4 vCPUs (AMD EPYC).", "Together these used 14 vCPU-minutes."]}}